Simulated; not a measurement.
{"property": "XPS core-level shifts at a defect", "host": "silicon", "formula": "Si", "space_group": "Fd-3m", "defect": "an interstitial H next to an interstitial O", "symbol": "H_i–O_i(-1)", "charge": -1, "series": ["Core-level shifts of O in silicon", "Core-level shifts of the host's atoms around an interstitial guest next to an interstitial H in silicon"], "method": "Every value is calculated by DFT, and not measured, in the plane-wave PAW program VASP 6.6.1. The cell has 216 sites, on a lattice from r²SCAN in our DFT code, with one mean-value k-point, a cutoff of 410 eV and the PAW files H, O and Si_GW. The start is the lowest state of this charge in an earlier search of many sites, shapes and spins, in r²SCAN and HSE06. Its relaxation is in the meta-GGA r²SCAN, as a closed shell. That state's bonds, charges and core levels are used to choose at most three atoms, within 5.5 Å of the defect. On that structure, r²SCAN, the screened hybrid HSE06 and the GGA PBEsol give each one's binding energy as the difference of two total energies (ΔSCF), without and with a whole core hole. Its electron leaves the cell, the valence electrons relax, and the atoms and the other core electrons are held. The hole has no spin, and there is no spin–orbit coupling. Such an energy holds a constant of the PAW file, so only its shift is given, from a reference in the same supercell. Our own code aligns each cell with the perfect one by its far atoms' core levels, and takes out the potential of a charged defect's images, as Kumagai and Oba's point charges (Phys. Rev. B 89, 195205) in the crystal's calculated static permittivity. The warm-ups start from neutral atoms' density, which in a charged cell draws a harmless warning from VASP's mixer (BRMIX).", "definitions": "A positive shift is to a higher binding energy. It's that between two peaks of one sample, with one Fermi level, in the limit of few defects. A defect that moves the Fermi level also moves all the peaks together, which isn't counted. A charged defect's own potential is counted, with no screening by free carriers or by a nearby defect of the other sign. The initial-state part is from the Kohn–Sham core level in the ground state, and the screening part is the rest, which is negative where the electrons screen the hole better than at the reference. The final state is the one that an SCF with a closed shell reached, and there are no satellites, widths or intensities. Few atoms lie beside a dilute defect, so a shift doesn't show that its peak could be seen. A small v is a vacancy.", "lab_check": "This method missed its lab check, whose mark was a mean miss of 25%. On 36 shifts of a host's atom with one or two known bonds changed, r²SCAN's mean miss was 0.63 eV, or 56% of the measured shifts' mean size (59% in HSE06 and 52% in PBEsol). Of the 34 that were measured at 0.3 eV or more, it gave 33 the right sign and 1 almost no shift, but it gave the smaller shift of Si–H in silicon the wrong sign. All are lines of O, C, Si, Ge or As, so no metal's line was checked, and none was measured at a lone defect in a bulk crystal. They are of the same bond at a surface, at an interface or in a film, where its strain, screening and charge differ. Our shift was too large in 13 of the 14 where our defect was charged (mostly O–H), and too small in 15 of the 22 where it was neutral. On 6 shifts between two forms of a guest, mostly in heavily doped or implanted samples, r²SCAN's mean miss was 2.55 eV (89%), with every sign right. Most of that miss is from two shifts in SiO₂ between forms of opposite charge, which it made about 2.5 times too large.", "known_error": "In our tests in r²SCAN, a cell about twice as large moved 35 shifts at 16 charged defects by a mean 0.02 eV (1.5% of their mean size) and at most 0.08, and 12 shifts at 6 neutral ones by a mean 0.04 eV (6%) and at most 0.15, at a deep defect in silicon. A cutoff of 600 eV with harder PAW files for the light elements moved 20 shifts by a mean 0.01 eV (0.7%). Like atoms' core levels in the perfect cells differ by up to 0.04 eV, and mostly by under 0.01, so a shift of under 0.1 eV means little. Searching 61 defects again, with three times the random moves, found a lower state at 7 of their 183 stable charges (4%).", "notes": ["H has no core level.", "With one k-point, atoms that should be alike beside a deep defect in silicon can differ in their places and shifts, and the most shifted of them is the one given. ", "In our tests on a few gas molecules, the frozen core of this PAW file for Si made Si 2p shifts about 10% larger than all-electron ΔSCF's in PySCF with bonds to F or Cl, and about 20% with bonds to O."], "lines": [{"line": "O 1s", "atom": "O1", "which": "the defect's own O", "neighbours_in_r²SCAN": "2 Si at 1.60 to 1.68 Å", "against": "the line of O_i(0) in the same crystal", "shift_eV": {"r²SCAN": -0.99, "HSE06": -1.01, "PBEsol": -0.9}, "agreement_between_methods": "The three methods agree on the sign. They span 0.11 eV, or 11% of their mean size.", "parts_in_r²SCAN_eV": {"initial_state": -0.79, "screening": -0.2}, "alignment_and_images_included_in_r²SCAN_eV": -0.21, "reference_sites_in_r²SCAN": [{"neighbours": "2 Si at 1.61 Å"}]}, {"line": "Si 2p", "atom": "Si4", "which": "the Si whose bonds the defect changes most, or one of several such, which is on or near a site of its own, 1.6 Å from the nearest part of the defect", "neighbours_in_r²SCAN": "1 H at 1.63 Å, 1 O at 1.68 Å and 3 Si at 2.33 Å", "against": "the line of Si in the perfect crystal", "shift_eV": {"r²SCAN": -0.35, "HSE06": -0.39, "PBEsol": -0.36}, "agreement_between_methods": "The three methods agree on the sign. They span 0.04 eV, or 11% of their mean size.", "parts_in_r²SCAN_eV": {"initial_state": -0.53, "screening": 0.18}, "alignment_and_images_included_in_r²SCAN_eV": -0.2, "reference_sites_in_r²SCAN": [{"neighbours": "4 Si at 2.36 Å"}]}, {"line": "Si 2p", "atom": "Si10", "which": "of the Si at and around the defect, the one with the largest initial-state shift, which is on or near a site of its own, 2.7 Å from the nearest part of the defect", "neighbours_in_r²SCAN": "4 Si at 2.32 to 2.35 Å and 1 O at 2.99 Å", "against": "the line of Si in the perfect crystal", "shift_eV": {"r²SCAN": -0.78, "HSE06": -0.79, "PBEsol": -0.71}, "agreement_between_methods": "The three methods agree on the sign. They span 0.08 eV, or 11% of their mean size.", "parts_in_r²SCAN_eV": {"initial_state": -0.78, "screening": 0.0}, "alignment_and_images_included_in_r²SCAN_eV": -0.19, "reference_sites_in_r²SCAN": [{"neighbours": "4 Si at 2.36 Å"}]}], "structure_in_r²SCAN": {"shape": "One O lies between the sites, with 2 Si at 1.60 to 1.68 Å. One H lies between the sites, with 1 Si at 1.63 Å. Those two atoms are 3.31 Å apart. Of the host's other atoms, these have drawn apart: Si–Si from 2.36 to 3.28 Å.", "largest_force_eV_per_Å": 0.03, "triplet_above_the_closed_shell_at_this_structure_and_k_point_eV": 1.12, "nearest_and_most_shifted_atoms": {"columns": "atom, x, y and z (Å from the defect's middle), and initial-state shift (eV; O 1s and Si 2p) from its own site in the perfect crystal, or for one of the defect's own atoms from its reference", "rows": ["O1 0.974 -0.924 -0.969 -0.79", "H2 -0.974 0.925 0.969 –", "Si3 1.866 -1.901 -1.869 -0.10", "Si4 -0.026 -0.010 0.023 -0.53", "Si5 -2.432 -0.373 2.429 -0.43", "Si6 -2.444 2.395 -0.329 -0.44", "Si7 0.326 2.396 2.442 -0.44", "Si8 -1.112 -1.763 1.109 -0.76", "Si9 -1.131 1.074 -1.719 -0.78", "Si10 1.716 1.075 1.129 -0.78", "Si11 -1.034 3.708 1.031 -0.30", "Si12 -3.758 0.984 1.029 -0.30", "Si13 -1.032 0.985 3.754 -0.30", "Si14 3.140 -0.418 -3.144 -0.42", "Si15 3.125 -3.175 -0.368 -0.40", "Si16 0.364 -3.173 -3.128 -0.40"]}, "references": {"O_i(0)": "One O lies between the sites, with 2 Si at 1.61 Å. Of the host's other atoms, these have drawn apart: Si–Si from 2.36 to 3.21 Å."}, "primitive_cell_Å": ["0.0000 2.7221 -2.7221", "-2.7221 -2.7221 0.0000", "0.0000 2.7221 2.7221"], "supercell_matrix": [[-3, -6, -3], [-3, 0, 3], [-3, 0, -3]], "nearest_image_Å": 16.3}, "run_times": ["r²SCAN relaxation in VASP, with core levels and a triplet's single point (218 atoms): 2,265 s on 16 vCPUs (AMD EPYC).", "r²SCAN relaxation of the perfect cell in VASP, with core levels and Bader charges (216 atoms): 645 s on 16 vCPUs (AMD EPYC).", "r²SCAN relaxation in VASP, with core levels, a triplet's single point and Bader charges (217 atoms): 2,161 s on 16 vCPUs (AMD EPYC).", "r²SCAN single point in VASP, and its Bader charges in critic2 (216 atoms): 600 s on 16 vCPUs (AMD EPYC).", "r²SCAN single points without a core hole and with each, in VASP, from a semilocal warm-up, 3 runs (216 to 218 atoms): 970 to 6,431 s each on 16 vCPUs (AMD EPYC).", "HSE06 single point without a core hole, in VASP, from a semilocal warm-up, 3 runs (216 to 218 atoms): 1,399 to 2,743 s each on 16 vCPUs (AMD EPYC, Intel Xeon).", "HSE06 single point with a core hole, in VASP, from a semilocal warm-up, 5 runs (216 to 218 atoms): 1,170 to 2,215 s each on 16 vCPUs (AMD EPYC, Intel Xeon).", "PBEsol single points without a core hole and with each, in VASP, from a semilocal warm-up, 3 runs (216 to 218 atoms): 415 to 1,585 s each on 16 vCPUs (AMD EPYC).", "PBEsol single point without a core hole, in VASP, from a semilocal warm-up (216 atoms): 205 s on 16 vCPUs (AMD EPYC)."]}